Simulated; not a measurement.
{"formula": "Sc2PdIn", "space_group": "P4/mmm", "property": "plasma frequency and Fermi velocity", "method": {"name": "r²SCAN", "program": "The DFT code and BoltzTraP2 26.3.1", "known_error": "In our tests on 28 metals, its plasma frequencies missed the measured ones by 13% in the median and were mostly too high, most of all in the magnets Fe and FeSn, at 1.7 and 2.6 times the measured."}, "notes": ["BoltzTraP2 interpolated the bands from 594 irreducible k-points. The sums over the Fermi surface are at 300 K, without spin–orbit coupling. The plasma frequency is Drude's, unscreened. All electrons are taken to have one mean free path λ, which isn't calculated. Correlations that make electrons heavier are left out."], "structure": {"cell": {"a": 3.337, "c": 7.254}, "sites": [["Sc", "2g", 0, 0, 0.2205], ["Pd", "1c", 0.5, 0.5, 0], ["In", "1d", 0.5, 0.5, 0.5]], "relaxed_in": "r²SCAN", "starting_structure": "a calculated one from the Alexandria database"}, "values": {"plasma_frequency_eV": 4.46, "rms_fermi_velocity_1e5_m_per_s": 5.16, "resistivity_times_mean_free_path_1e-16_ohm_m2": 13.7, "lowest_plasma_frequency_eV": 4.03, "highest_plasma_frequency_eV": 4.66, "resistivity_times_mean_free_path_along_best_axis_1e-16_ohm_m2": 12.7, "resistivity_times_mean_free_path_along_worst_axis_1e-16_ohm_m2": 16.2}, "ground_state": {"method": "r²SCAN", "program": "dft", "energy_above_hull_meV_per_atom": 29, "magnetic_order": "none"}, "notes_on_the_results": {"notes": ["The plasma frequency is 4.66 eV in the ab plane and 4.03 along c, with a root mean square of 4.46. On their own k-mesh, these sums have 0.58 states per eV and atom at the Fermi level.", "The resistivity times λ is 12.7 × 10⁻¹⁶ Ω m² in the ab plane and 16.2 along c, with a harmonic mean of 13.7."]}, "run_times": {"this_property": ["r²SCAN single point with band energies, 5 runs (4 atoms, 576 k-points): from 11 s (bands at 105 k-points) to 22 s (bands at 320 k-points) on 4 vCPUs (AMD EPYC), summing to 83 s.", "BoltzTraP2, band interpolation and Boltzmann transport, 3 runs (4 atoms, 4 bands): from 6 s (105 irreducible k-points) to 10 s (594 irreducible k-points) on 4 vCPUs (AMD EPYC), summing to 23 s.", "Together these used 7.1 vCPU-minutes."]}}